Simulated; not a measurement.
{"formula": "Ca2SnSbO6", "space_group": "P2_1/m", "property": "Mössbauer parameters", "of": {"nucleus": "119Sn"}, "method": {"name": "r²SCAN", "program": "dft", "known_error": "In our tests its isomer shifts missed 27 measured ones by 0.12 mm/s on average, and its splittings were typically a quarter off, and too large for tin(II)."}, "notes": ["The parameters are for atoms at rest. Velocities are for the γ ray of 23.87 keV. The splitting has the sign of eQVzz, for the excited level's tabulated quadrupole moment Q of −132 mb (Stone, IAEA, INDC(NDS)-0833, 2021).", "The isomer shift is against CaSnO₃ or SnO₂, from the density at the nucleus by a straight line that is fitted to the measured shifts of 27 sites. How well it ranks similar crystals hasn't been tested.", "Spin–orbit coupling is left out, which can move the gradients at and beside Sn and Sb. In our tests it moved some heavy elements' by next to nothing, and Bi's in Bi₂Se₃ by over half."], "caution": "The crystal's structure or ground state is in some doubt; see the notes after the results.", "values": {"sites": {"Sn": {"isomer_shift_mm_per_s": 0.39, "quadrupole_splitting_mm_per_s": -0.2, "Vzz_1e21_V_per_m2": 2.25, "asymmetry": 0.62, "Vzz_axis": "at 68° to its shortest bond (to O)"}}}, "structure": {"cell": {"a": 5.56, "b": 8.008, "c": 5.771, "beta": 90.08}, "sites": [["Ca", "2e", 0.0153, 0.25, 0.4418], ["Ca", "2e", 0.4836, 0.25, 0.9465], ["Sn", "2a", 0, 0, 0], ["Sb", "2d", 0.5, 0, 0.5], ["O", "2e", 0.6002, 0.25, 0.5369], ["O", "2e", 0.8898, 0.25, 0.0427], ["O", "4f", 0.1943, 0.0573, 0.7022], ["O", "4f", 0.3008, 0.0572, 0.1986]], "relaxed_in": "r²SCAN", "starting_structure": "a calculated one from the Materials Project"}, "ground_state": {"method": "r²SCAN", "program": "dft", "energy_above_hull_meV_per_atom": 112, "magnetic_order": "none"}, "notes_on_the_results": {"notes": ["By Löwdin's projections, Sn's valence shell holds 0.85 s and 1.52 p electrons, of which the p orbital along the axis of Vzz holds 0.50 electrons, and the two across it 0.51 each on average. These counts move charge from anions to cations, so they compare only between sites with like neighbours, and to about 0.03 electron. In our tests an imbalance of under 0.2 electron followed the gradient poorly. In a few test crystals an s electron was worth about +3.6 mm/s of shift, and a p electron −0.4.", "The remaining notes are on the crystal's structure and ground state.", "By the formula's charges, its Sb has a partly filled s shell, so in the real crystal those ions may split into two valences and open a gap. In our tests BaBiO₃, SrBiO₃ and BiO₂ were metals with one Bi site, but had gaps in lower forms with two."]}, "run_times": {"this_property": ["r²SCAN single point with electric field gradients, 2 runs (20 atoms): 12 s (350 k-points) and 27 s (720 k-points) on 16 vCPUs (AMD EPYC).", "r²SCAN single point (20 atoms, 350 k-points): 23 s on 16 vCPUs (AMD EPYC).", "Together these used 17 vCPU-minutes."]}}